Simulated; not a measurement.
{"formula": "C18H6F6N2O4", "space_group": "P2_1/c", "property": "point defect", "of": {"defect": "F vacancy", "site": ["F", "4e", 0.3348, 0.0179, 0.7242]}, "method": {"name": "HSE06 supercell at one k-point, with the atoms held where r²SCAN+rVV10 left them after a search in PBEsol, and corrected for its size", "program": "VASP 6.6.1, with our DFT code for the band gap and the permittivities, and pydefect 0.10.1 for the correction", "known_error": "Seven anion vacancies' levels were 0.5 eV from measured ones on average."}, "notes": ["Charges from +3 to −1 were calculated, in a supercell of 144 atoms whose images lie 9.6 Å apart. There, at one mean-value k-point, away from Γ, VASP relaxed nine defect structures with PBEsol, and then, with r²SCAN+rVV10, the best at each charge that the defect held. A relaxation stops, often at its first step in the second functional, once it is predicted to gain under 4 meV more in the first or 8 meV in the second, and that gain is counted. One that runs out of steps may have up to 50 meV left. The size correction (after Kumagai and Oba) uses a static permittivity of 3.0 to 4.2 by axis. Of three sites it is on the one that is lowest at a charge of +1, by 0.02 and 0.09 eV in PBEsol. Its other charges were started only there, and on another site its levels may differ.", "The remaining notes are on the crystal's structure and ground state.", "In a crystal of molecules, the gap in r²SCAN+rVV10 was typically 35 to 45% narrower than by G₀W₀ in our tests."], "caution": "Some of these results are doubtful; see the notes after them.", "values": {"host_band_gap_eV": 3.39, "stable_charges": [0, -1], "further_charges_may_be_stable": true, "transition_levels": [{"charges": "0/-1", "above_valence_band_eV": 2.76, "below_conduction_band_eV": 0.63}]}, "structure": {"cell": {"a": 10.365, "b": 4.792, "c": 17.428, "beta": 121.24}, "sites": [["C", "4e", 0.0127, 0.2657, 0.424], ["C", "4e", 0.0526, 0.0513, 0.4866], ["C", "4e", 0.069, 0.5803, 0.3338], ["C", "4e", 0.1128, 0.1434, 0.8987], ["C", "4e", 0.1974, 0.5666, 0.0228], ["C", "4e", 0.256, 0.2344, 0.4349], ["C", "4e", 0.2976, 0.0211, 0.498], ["C", "4e", 0.3082, -0.0113, 0.8496], ["C", "4e", 0.3981, 0.5942, 0.3067], ["H", "4e", 0.0963, 0.6328, 0.6074], ["H", "4e", 0.2331, 0.7328, 0.0715], ["H", "4e", 0.4079, 0.5756, 0.0268], ["O", "4e", 0.0476, 0.2072, 0.2032], ["O", "4e", 0.1799, 0.6586, 0.3147], ["N", "4e", 0.3535, 0.1842, 0.9071], ["F", "4e", 0.3348, 0.0179, 0.7242], ["F", "4e", 0.4004, 0.629, 0.7978], ["F", "4e", 0.4601, 0.4977, 0.6452]], "relaxed_in": "r²SCAN+rVV10", "starting_structure": "a measured one from the Crystallography Open Database"}, "ground_state": {"method": "r²SCAN+rVV10", "program": "our DFT code", "energy_above_hull_meV_per_atom": 259, "magnetic_order": "none"}, "notes_on_the_results": {"notes": ["VASP then ran HSE06 on three of the defect's structures and on the perfect cell, with the atoms held. Those are the states that were stable in r²SCAN or might become so, and the hybrid hasn't tested any other charge. The valence-band top is the perfect cell's highest level, moved by r²SCAN's step from its k-point to the true top, and the gap of 3.4 eV is HSE06's by our DFT code.", "A charge of +1 isn't counted, since its last carriers may belong to the host, and stay near the defect only in so small a cell. But it may be a real state of the defect.", "As the Fermi level rises through the gap, the defect's charge seems to go from +1 to 0, then −1. (+1/0) isn't settled, and came out 0.37 eV above the valence-band top and 3.02 eV below the conduction-band bottom. (0/−1) lies 2.76 eV above the valence-band top and 0.63 eV below the conduction-band bottom.", "Counting from the valence-band top, the study from r²SCAN+rVV10's energies, in the same gap, has (0/−1) at 2.68 eV. Not all of that study's levels are settled.", "At a charge of +1, its nearest C (at first 1.34 Å away) moves about 0.25 Å outwards. At a charge of 0, with one unpaired electron and 46% of the atoms' spin on one C and one N, its nearest C (at first 1.34 Å away) moves about 0.25 Å outwards. At a charge of −1, its nearest C (at first 1.34 Å away) moves about 0.3 Å outwards.", "HSE06 often makes so wide a gap too narrow, by a few tenths of an eV or, in the widest, by over 2 eV, so levels may lie further from one edge or both than is given, and one just inside the true gap may be missed.", "The remaining notes are on the crystal's structure and ground state.", "Its volume ends 8% smaller than in the measured structure from which it began. The calculation leaves out thermal and zero-point expansion."]}, "run_times": {"this_property": ["Our DFT code, r²SCAN single point, 2 runs (72 atoms): 10 s (16 k-points) and 55 s (48 k-points) on 16 vCPUs.", "Our DFT code, r²SCAN single point with band energies, 4 runs (72 atoms): from 10 s (30 k-points, bands at 4 k-points) to 24 s (16 k-points, bands at 42 k-points) on 16 vCPUs (AMD EPYC), summing to 59 s.", "Our DFT code, HSE06 single point with band energies (72 atoms, 18 k-points, bands at 3 k-points): 6.7 min on 32 vCPUs (Intel Xeon).", "Our DFT code, r²SCAN DFPT Γ-point phonons, permittivity and Born charges with their ground state (72 atoms, 24 k-points, further k-points of its own for the field's response): 10 min on 16 vCPUs (Intel Xeon).", "pydefect, finite-size charge corrections, 11 runs: 2 to 4 s each on 4 vCPUs, summing to 35 s.", "Its runs, timed or not, include those on the perfect crystal, and the semilocal search for the defect's structures."]}}